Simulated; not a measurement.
{"material": "amorphous SiO₂/largely crystalline HfO₂ with an oxide layer of 75% Ca and 25% V", "family": "dipole layers between amorphous silica and largely crystalline hafnia", "design": {"dopant": "Ca", "codopant": "V", "share": 25}, "added_cations_1e14_per_cm2": {"Ca": 5.44, "V": 1.81}, "method": "Learned potentials made this structure. NEP89 quenched the two films, and PET-MAD relaxed them, and then, with every mass set to 25 u, melted the middle of the stack at 5000 K, held it at 3200 K for 4.5 ps, cooled it to 1400 K in 9 ps and then to 100 K, and relaxed it. r²SCAN at 500 eV (PAW, Γ point, dipole correction) then relaxed it for up to 12 steps, towards 0.12 eV/Å. Atoms tagged 0 stayed where the potentials put them, and those tagged 2 moved as one body. The undoped stacks' and crystalline oxides' values were calculated beforehand in the DFT code, with the same PAW files. A threshold shift is the vacuum step of a blank, which is the same stack with a layer of HfO₂, less this stack's.", "check_against_measurements": "This method missed its check: for six elements, differences between mean shifts were 0.32 V off, where 0.25 was allowed and predicting no change gives 0.44. That supports a large change's direction, and not its size. The other quantities are unchecked. No measured shift was compared for Ca. No measured shift was compared for V.", "limits": "There is no silicon channel, gate metal or fixed charge, and the layer was put at the interface by hand. The potentials have no explicit long-range electrostatics. PET-MAD's energies favour large dipoles more than r²SCAN's do, so it probably exaggerates differences between layers. The slab's free faces can set its gap. The melt's height is fixed by an assumed volume for each oxide, which the added thickness mostly repeats.", "note": "This is one small glass. Its step scatters from glass to glass by 0.6 to 1.2 V, depending on the layer, so only the mean of many is a prediction. A state's shares are as the DFT code divides it among the atoms, and another division would give other shares.", "zero_of_the_shifts": "The blank only adds HfO₂ to HfO₂, which should shift nothing, yet its vacuum step lies 0.26 ± 0.05 V from that of the stack with no layer, for an unknown cause. So the zero of these shifts is unsure by about that much, and those from the blank were mostly more negative than the measured ones.", "threshold_shift_of_all_cells_V": {"mean": -0.585, "standard_error": 0.078, "cells": 127, "mean_from_the_stack_with_no_layer": -0.326}, "r2SCAN": {"vacuum_step_hafnia_less_silica_eV": -0.34, "slab_gap_eV": 2.362, "highest_filled_state_shares": {"O": 0.94, "Si": 0.05, "Hf": 0.0, "Ca": 0.01, "V": 0.0}, "lowest_empty_state_shares": {"O": 0.27, "Si": 0.02, "Hf": 0.0, "Ca": 0.0, "V": 0.7}, "threshold_shift_V": -1.056, "largest_force_left_eV_per_angstrom": 0.407, "dopants": {"Ca": {"effective_coordination_number": 4.56, "oxygen_bond_angstrom": 2.326, "share_of_its_oxygens_on_Si": 0.6, "share_of_its_oxygens_on_Hf": 0.48}, "V": {"effective_coordination_number": 3.79, "oxygen_bond_angstrom": 1.707, "share_of_its_oxygens_on_Si": 0.5, "share_of_its_oxygens_on_Hf": 0.25}}, "Si_O_Si_bridges": 39, "oxygens_on_one_Si": 18, "O_O_bonds": 0}, "structure_from_the_learned_potentials": {"cell_angstrom": [10.5, 10.5, 29.0], "elements": "O O Si O Si O O O O O Si Si O O O O O O O Si O O Si O O O O O Si O O O O Si O Si O Si O O Si O O O Si O O O Si O Si Si Si Si Si O O O O O O O O O Si Si Si Si O Si O Si O O O Hf O O O O O O O Hf Hf O O O O O Hf Hf O O O O O O Hf Hf O O Hf O Hf O O Hf Hf O Hf Hf O O Hf O Hf O O Hf O O O O O O Hf O Hf O O Hf O O O Hf O Hf Hf O O Hf Hf O O Ca V Ca O Ca Ca Ca O O Ca O O O O V O O O", "tags": "1110110010000111110001001100101010111010100110110100000000110000011111112122121211122221112122111121111112211221122212222121222211221112112221121111111111111111111", "positions_angstrom": [[2.721, 3.616, 11.977], [10.243, 4.654, 9.56], [2.299, 0.425, 9.489], [2.556, 7.418, 8.725], [10.416, 0.882, 11.406], [6.547, 1.103, 15.855], [2.048, 0.667, 7.898], [3.734, 3.728, 5.965], [3.845, 0.619, 9.998], [0.396, 8.59, 7.681], [4.088, 7.032, 8.375], [5.14, 9.681, 6.846], [4.251, 5.845, 7.288], [8.904, 1.706, 14.545], [6.12, 6.59, 14.464], [7.707, 9.292, 14.666], [0.187, 7.308, 9.938], [4.914, 8.018, 12.458], [7.866, 5.01, 7.576], [4.957, 4.532, 6.649], [5.914, 10.472, 8.048], [8.3, 10.454, 9.196], [1.022, 4.642, 8.539], [4.654, 8.32, 7.585], [6.523, 1.496, 10.39], [6.139, 9.45, 10.304], [7.579, 8.41, 7.876], [7.849, 2.363, 8.315], [6.671, 9.989, 15.708], [9.134, 9.117, 5.804], [1.753, 9.459, 9.872], [1.551, 3.405, 7.627], [7.163, 4.326, 9.917], [1.189, 8.236, 9.029], [8.902, 6.771, 14.191], [10.23, 5.903, 10.628], [7.606, 3.856, 12.48], [7.139, 3.821, 8.395], [3.43, 6.1, 11.677], [9.204, 5.132, 5.433], [2.354, 4.953, 11.264], [6.347, 9.361, 5.771], [3.873, 10.435, 6.173], [2.24, 4.907, 9.61], [7.646, 6.118, 15.015], [7.524, 7.031, 5.69], [6.204, 5.957, 11.73], [9.88, 9.919, 11.642], [2.306, 0.413, 6.315], [1.316, 1.271, 10.507], [7.704, 5.474, 6.027], [7.001, 9.549, 8.871], [0.225, 5.644, 5.82], [2.143, 3.384, 6.085], [7.676, 8.526, 6.251], [5.615, 3.677, 7.866], [6.231, 4.824, 5.621], [2.024, 1.841, 5.581], [4.923, 6.923, 9.749], [9.252, 1.826, 10.705], [0.423, 7.21, 5.364], [0.58, 5.734, 7.414], [1.295, 9.807, 5.649], [1.266, 4.502, 5.256], [0.193, 8.676, 6.089], [4.868, 6.76, 11.368], [7.442, 4.95, 11.381], [8.009, 1.476, 9.698], [0.868, 5.586, 11.796], [5.363, 0.396, 10.789], [4.972, 0.631, 12.311], [2.29, 4.094, 16.632], [9.16, 6.794, 21.91], [1.827, 5.118, 17.913], [7.411, 9.546, 23.683], [5.663, 8.257, 23.303], [1.082, 4.227, 15.563], [2.165, 4.274, 21.72], [4.134, 8.144, 19.463], [3.914, 1.864, 23.742], [5.229, 9.215, 15.306], [7.452, 9.641, 17.121], [5.379, 0.09, 18.142], [9.167, 3.015, 23.308], [0.412, 0.43, 22.209], [5.668, 4.265, 21.723], [0.416, 1.864, 23.736], [7.328, 2.808, 19.64], [10.222, 9.673, 14.741], [0.468, 2.812, 19.532], [9.161, 8.258, 23.302], [9.255, 9.287, 19.577], [3.908, 9.548, 23.677], [7.412, 7.106, 23.73], [5.849, 5.478, 18.144], [0.594, 1.442, 15.936], [3.841, 5.312, 20.004], [5.5, 2.612, 18.007], [7.412, 5.675, 22.203], [7.107, 1.331, 18.088], [7.523, 0.152, 19.852], [7.672, 6.973, 16.42], [5.672, 9.313, 19.676], [2.099, 7.787, 18.047], [2.309, 9.102, 19.549], [3.91, 7.108, 23.729], [3.912, 4.303, 23.675], [2.141, 4.065, 19.674], [0.47, 1.199, 18.149], [0.408, 9.549, 23.674], [3.911, 5.677, 22.203], [0.481, 6.714, 18.352], [7.492, 5.268, 20.131], [7.416, 1.862, 23.744], [3.913, 0.43, 22.215], [0.414, 4.304, 23.671], [3.867, 1.408, 18.495], [5.666, 9.516, 21.725], [2.163, 6.796, 21.905], [5.667, 3.012, 23.31], [2.165, 1.544, 21.921], [3.706, 4.625, 16.231], [5.662, 6.79, 21.913], [0.244, 0.235, 20.011], [2.16, 9.52, 21.719], [9.165, 4.269, 21.72], [2.165, 3.016, 23.306], [5.666, 1.541, 21.928], [5.586, 4.063, 19.556], [9.918, 10.009, 17.692], [9.163, 1.544, 21.924], [7.414, 0.427, 22.216], [0.476, 5.392, 20.079], [3.799, 2.817, 19.891], [7.203, 8.024, 19.636], [2.161, 8.26, 23.299], [2.247, 0.141, 18.175], [7.572, 6.415, 18.448], [0.412, 5.679, 22.198], [7.417, 4.302, 23.678], [9.156, 9.519, 21.723], [9.118, 3.759, 19.62], [9.164, 8.553, 16.236], [0.413, 7.108, 23.725], [7.693, 4.538, 15.26], [6.838, 2.721, 14.125], [4.909, 7.812, 14.243], [9.498, 3.562, 16.111], [3.465, 7.217, 14.697], [2.913, 1.58, 12.365], [0.928, 6.212, 14.48], [3.875, 6.45, 17.694], [9.19, 7.722, 18.252], [0.47, 8.151, 19.916], [8.599, 8.524, 12.739], [9.051, 2.169, 17.875], [2.308, 2.699, 17.606], [3.895, 0.154, 20.155], [8.744, 6.039, 11.249], [10.338, 0.875, 14.536], [9.172, 5.05, 18.084], [0.145, 7.155, 16.307], [0.581, 1.332, 12.912]]}, "structure_after_r2SCAN": {"cell_angstrom": [10.5, 10.5, 29.0], "elements": "O O Si O Si O O O O O Si Si O O O O O O O Si O O Si O O O O O Si O O O O Si O Si O Si O O Si O O O Si O O O Si O Si Si Si Si Si O O O O O O O O O Si Si Si Si O Si O Si O O O Hf O O O O O O O Hf Hf O O O O O Hf Hf O O O O O O Hf Hf O O Hf O Hf O O Hf Hf O Hf Hf O O Hf O Hf O O Hf O O O O O O Hf O Hf O O Hf O O O Hf O Hf Hf O O Hf Hf O O Ca V Ca O Ca Ca Ca O O Ca O O O O V O O O", "tags": "1110110010000111110001001100101010111010100110110100000000110000011111112122121211122221112122111121111112211221122212222121222211221112112221121111111111111111111", "positions_angstrom": [[2.633, 3.439, 11.901], [10.253, 4.637, 9.558], [2.308, 0.411, 9.481], [2.556, 7.418, 8.725], [10.364, 0.811, 11.294], [6.105, 1.051, 15.458], [2.048, 0.667, 7.898], [3.734, 3.728, 5.965], [3.858, 0.567, 9.998], [0.396, 8.59, 7.681], [4.088, 7.032, 8.375], [5.14, 9.681, 6.846], [4.251, 5.845, 7.288], [8.537, 1.466, 14.113], [5.283, 6.507, 14.232], [7.085, 9.236, 14.128], [0.221, 7.289, 9.937], [4.676, 8.096, 12.151], [7.866, 5.01, 7.576], [4.957, 4.532, 6.649], [5.914, 10.472, 8.048], [8.293, 10.468, 9.142], [1.022, 4.642, 8.539], [4.654, 8.32, 7.585], [6.534, 1.502, 10.392], [6.176, 9.465, 10.322], [7.579, 8.41, 7.876], [7.849, 2.363, 8.315], [6.196, 9.943, 15.252], [9.134, 9.117, 5.804], [1.767, 9.449, 9.872], [1.551, 3.405, 7.627], [7.138, 4.389, 9.891], [1.189, 8.236, 9.029], [8.062, 6.759, 13.987], [10.285, 5.886, 10.625], [7.688, 3.832, 12.375], [7.139, 3.821, 8.395], [3.579, 5.831, 11.645], [9.204, 5.132, 5.433], [2.383, 4.828, 11.231], [6.347, 9.361, 5.771], [3.873, 10.435, 6.173], [2.258, 4.884, 9.583], [6.821, 5.984, 14.704], [7.524, 7.031, 5.69], [6.311, 6.076, 11.713], [9.744, 9.871, 11.444], [2.306, 0.413, 6.315], [1.298, 1.242, 10.467], [7.704, 5.474, 6.027], [7.001, 9.549, 8.871], [0.225, 5.644, 5.82], [2.143, 3.384, 6.085], [7.676, 8.526, 6.251], [5.615, 3.677, 7.866], [6.231, 4.824, 5.621], [2.024, 1.841, 5.581], [4.969, 6.854, 9.692], [9.26, 1.849, 10.642], [0.423, 7.21, 5.364], [0.58, 5.734, 7.414], [1.295, 9.807, 5.649], [1.266, 4.502, 5.256], [0.193, 8.676, 6.089], [4.884, 6.701, 11.299], [7.496, 4.983, 11.354], [8.014, 1.475, 9.678], [0.932, 5.532, 11.766], [5.363, 0.409, 10.782], [4.996, 0.754, 12.3], [1.643, 3.866, 16.221], [8.576, 6.398, 21.506], [1.236, 4.809, 17.561], [6.826, 9.15, 23.279], [5.079, 7.862, 22.899], [0.38, 3.872, 15.235], [1.58, 3.878, 21.316], [3.538, 7.842, 19.031], [3.33, 1.468, 23.338], [4.666, 9.268, 14.987], [6.968, 9.513, 16.634], [4.835, -0.199, 17.726], [8.582, 2.619, 22.904], [-0.172, 0.034, 21.805], [5.084, 3.87, 21.319], [-0.168, 1.468, 23.333], [6.795, 2.478, 19.251], [9.658, 9.375, 14.361], [-0.056, 2.461, 19.086], [8.577, 7.862, 22.898], [8.653, 8.93, 19.176], [3.323, 9.152, 23.274], [6.827, 6.71, 23.326], [5.25, 5.11, 17.754], [0.14, 1.058, 15.653], [3.258, 4.972, 19.593], [4.942, 2.316, 17.624], [6.828, 5.279, 21.799], [6.574, 1.056, 17.691], [6.95, -0.195, 19.451], [6.883, 6.802, 16.128], [5.071, 9.016, 19.266], [1.488, 7.491, 17.622], [1.689, 8.804, 19.13], [3.325, 6.712, 23.325], [3.328, 3.907, 23.271], [1.587, 3.711, 19.28], [-0.153, 0.825, 17.766], [-0.176, 9.153, 23.27], [3.326, 5.281, 21.799], [-0.131, 6.396, 17.949], [6.914, 4.916, 19.731], [6.832, 1.466, 23.34], [3.329, 0.034, 21.811], [-0.17, 3.909, 23.267], [3.312, 1.098, 18.084], [5.082, 9.12, 21.321], [1.579, 6.4, 21.501], [5.082, 2.616, 22.906], [1.581, 1.148, 21.517], [2.765, 4.794, 15.543], [5.078, 6.394, 21.509], [-0.31, -0.148, 19.629], [1.576, 9.124, 21.316], [8.58, 3.873, 21.316], [1.581, 2.62, 22.902], [5.081, 1.145, 21.524], [5.033, 3.701, 19.173], [9.354, 9.654, 17.334], [8.579, 1.148, 21.52], [6.83, 0.031, 21.812], [-0.152, 5.007, 19.671], [3.227, 2.463, 19.519], [6.584, 7.704, 19.21], [1.577, 7.864, 22.895], [1.672, -0.128, 17.776], [6.958, 6.08, 18.073], [-0.173, 5.283, 21.794], [6.833, 3.906, 23.274], [8.572, 9.123, 21.319], [8.594, 3.442, 19.194], [8.548, 8.17, 15.785], [-0.172, 6.713, 23.321], [6.87, 4.404, 14.884], [6.467, 2.411, 13.526], [4.354, 7.911, 13.906], [8.768, 3.432, 15.66], [2.785, 7.536, 14.105], [2.776, 1.445, 12.44], [1.028, 5.939, 14.359], [3.295, 6.163, 17.452], [8.574, 7.392, 17.825], [-0.13, 7.785, 19.509], [8.272, 8.44, 12.429], [8.502, 1.908, 17.449], [1.981, 2.504, 17.105], [3.316, -0.196, 19.74], [8.802, 6.057, 11.233], [9.934, 0.575, 14.228], [8.574, 4.752, 17.66], [-0.447, 6.821, 15.886], [0.461, 1.171, 12.817]]}, "run_times": ["melt and quench of 2 cells with the learned potential PET-MAD, 64 runs (163 atoms): 2,409 to 5,309 s each on 4 vCPUs (AMD EPYC, Intel Xeon).", "r²SCAN relaxation, 127 runs (163 atoms): 123 to 1,104 s each on 16 vCPUs (AMD EPYC, Intel Xeon).", "HSE06 single point, 4 runs (163 atoms): 705 to 958 s each on 16 vCPUs (AMD EPYC, Intel Xeon)."]}